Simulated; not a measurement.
{"formula": "CaFeP2O7", "space_group": "P-1", "property": "band gap", "method": {"name": "HSE06, without phonons or spin–orbit coupling", "program": "dft", "known_error": "In our tests on 44 magnetic insulators of 3d metals, HSE06 missed the measured gap, mostly an edge of absorption, by 0.7 eV on average, and was usually too wide."}, "notes": ["Whether the gap is direct is judged in the zone of the magnetic cell, which is twice as large as the crystal's primitive cell and folds its bands.", "Excitations within a partly filled d shell can absorb light far below this gap.", "The remaining notes are on the crystal's structure and ground state.", "r²SCAN+U can choose the wrong magnetic order, or give one to a crystal that really has none."], "caution": "The crystal's structure or ground state is in some doubt; see the notes after the results.", "values": {"band_gap_eV": 4.29, "gap_type": "direct", "least_direct_gap_eV": 4.29, "sizes_of_the_largest_moments_within_atomic_spheres_μB": {"Fe": 3.42}}, "structure": {"cell": {"a": 5.93, "b": 6.522, "c": 7.511, "alpha": 81.77, "beta": 86.76, "gamma": 70.23}, "sites": [["Ca", "2i", 0.1905, 0.3361, 0.3288], ["Fe", "2i", 0.2334, 0.8722, 0.8046], ["P", "2i", 0.2683, 0.7905, 0.399], ["P", "2i", 0.3338, 0.3386, 0.8795], ["O", "2i", 0.1246, 0.0118, 0.2982], ["O", "2i", 0.1198, 0.6461, 0.4619], ["O", "2i", 0.1611, 0.5758, 0.8534], ["O", "2i", 0.2262, 0.1787, 0.8234], ["O", "2i", 0.4157, 0.8136, 0.5501], ["O", "2i", 0.4331, 0.2761, 0.0693], ["O", "2i", 0.4448, 0.6541, 0.2537]], "relaxed_in": "r²SCAN+U (U = 2.5 eV on Fe)", "starting_structure": "a calculated one from the Alexandria database"}, "ground_state": {"method": "r²SCAN+U", "program": "dft", "energy_above_hull_meV_per_atom": 16, "band_gap_eV": 3.62, "magnetic_order": "antiferromagnetic"}, "notes_on_the_results": {"notes": ["The remaining notes are on the crystal's structure and ground state.", "The crystal lies 16 meV per atom above another structure of this formula, one from the Materials Project in space group P-1 too but with its atoms arranged differently."]}, "run_times": {"this_property": ["HSE06 single point with band energies (44 atoms, 12 k-points, bands at 6 k-points, spin-polarised): 95 s on 16 vCPUs (AMD EPYC)."]}}